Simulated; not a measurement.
{"formula": "BaZn3Sn4O12", "space_group": "Im-3", "property": "point defect", "of": {"defect": "Al on Sn's site"}, "method": {"name": "HSE06 supercell at one k-point, with the atoms held where r²SCAN left them after a search in PBEsol, and corrected for its size", "program": "VASP 6.6.1, with our DFT code for the band gap and the permittivities, and pydefect 0.10.1 for the correction"}, "notes": ["VASP then ran HSE06 on six of the defect's structures and on the perfect cell, with the atoms held. Those are the states that were stable in r²SCAN or might become so, and the hybrid hasn't tested any other charge. The valence-band top is the perfect cell's highest level, moved by r²SCAN's step from its k-point to the true top, and the gap of 3.0 eV is HSE06's by our DFT code. These values leave out spin–orbit coupling, which hardly changes the ground state's gap.", "This Al has no valence electron left to give once the defect's charge is −1, so at +1 the further holes are on the host's atoms. Only the nearest neighbours are listed, so longer bonds may be left out.", "The remaining notes are on the crystal's structure and ground state.", "The gap of an oxide of Zn, Cd, In or tetravalent Sn in r²SCAN is often half the real one."], "caution": "Some of these results are doubtful; see the notes after them.", "values": {"host_band_gap_eV": 2.95, "stable_charges": null, "transition_levels": [{"charges": "+2/+1", "above_valence_band_eV": null, "below_conduction_band_eV": null}, {"charges": "+1/-1", "above_valence_band_eV": null, "below_conduction_band_eV": null}]}, "structure": {"cell": {"a": 7.794}, "sites": [["Ba", "2a", 0, 0, 0], ["Zn", "6b", 0, 0.5, 0.5], ["Sn", "8c", 0.25, 0.25, 0.25], ["O", "24g", 0, 0.1814, 0.3104]], "relaxed_in": "r²SCAN", "starting_structure": "a calculated one from the Alexandria database"}, "ground_state": {"method": "r²SCAN", "program": "our DFT code", "energy_above_hull_meV_per_atom": 79, "magnetic_order": "none"}, "notes_on_the_results": {"notes": ["Charges from +3 to −1 were calculated, in a supercell of 80 atoms whose images lie 11.0 Å apart. There, at one mean-value k-point, away from Γ, VASP relaxed 16 defect structures with PBEsol, and then, with r²SCAN, the best at each charge that the defect held. A relaxation stops, often at its first step in the second functional, once it is predicted to gain under 4 meV more in the first or 8 meV in the second, and that gain is counted. One that runs out of steps may have up to 50 meV left. The size correction (after Kumagai and Oba) uses a static permittivity of 22.", "The study in r²SCAN has these doubts. The closed shell at a charge of +1 came out unstable beside a stable open one, from whose structure it wasn't started. So a lower form or spin of it may have been missed, and its energy and levels aren't settled. The hybrid ran only on its structures, so a level beside a charge of +1 isn't settled here either.", "As the Fermi level rises through the gap, the defect's charge seems to go from +2 to +1, then −1. (+2/+1) isn't settled, and came out 0.55 eV above the valence-band top and 2.41 eV below the conduction-band bottom. (+1/−1) isn't settled, and came out 0.94 eV above the valence-band top and 2.01 eV below the conduction-band bottom. It takes more than one electron at once (negative U), and there the charge 0 lies 0.46 eV higher.", "Counting from the valence-band top, the study from r²SCAN's energies, in the same gap, has (+3/+2) at 0.56 eV; (+2/0) at 0.83 eV; (0/−1) at 1.03 eV. Not all of that study's levels are settled.", "At a charge of −1, it has 6 O at 1.97 Å, where Sn had 6 O at 2.07 Å. At a charge of +1, it has 6 O at 1.80 to 2.17 Å, where Sn had 6 O at 2.07 Å, and lies 0.4 Å off the site, and one O atom has moved 1.2 Å off its site, and two O have formed a bond of 1.52 Å. At a charge of +2, with one unpaired electron and 64% of the atoms' spin on two O, it has 5 O at 1.77 to 2.01 Å, where Sn had 6 O at 2.07 Å (of which 1 O is now 2.38 Å away), and lies 0.5 Å off the site, and one O atom has moved 1.4 Å off its site, and two O have formed a bond of 1.45 Å.", "At a charge of +3, HSE06 leaves a force of 1.8 eV/Å, net of any in the perfect cell, on an atom of a localised state that misses being stable by 0.30 eV, so that state might gain up to some tenths of an eV by relaxing.", "HSE06 often makes so wide a gap too narrow, by a few tenths of an eV or, in the widest, by over 2 eV, so levels may lie further from one edge or both than is given, and one just inside the true gap may be missed."], "on_the_method": {"known_error": "Only two deep acceptors' levels were checked, which were 0.06 and 0.13 eV deeper than measured."}}, "run_times": {"this_property": ["Our DFT code, r²SCAN single point (20 atoms, 32 k-points): 7 s on 4 vCPUs (Intel Xeon).", "Our DFT code, HSE06 single point with band energies (20 atoms, 32 k-points, bands at 1 k-point): 53 s on 16 vCPUs (Intel Xeon).", "Our DFT code, r²SCAN single point with band energies (20 atoms, 5×5×5 k-mesh, bands at 4 k-points): 11 s on 4 vCPUs (Intel Xeon).", "Our DFT code, r²SCAN DFPT Γ-point phonons, permittivity and Born charges with their ground state (20 atoms, 4×4×4 k-mesh, further k-points of its own for the field's response): 71 s on 16 vCPUs (Intel Xeon).", "Our DFT code, r²SCAN DFPT Γ-point phonons with their ground state (20 atoms, 256 k-points): 1.7 min on 16 vCPUs (Intel Xeon).", "pydefect, finite-size charge corrections, 25 runs: 1 to 3 s each on 4 vCPUs, summing to 51 s.", "Its runs, timed or not, include those on the perfect crystal, and the semilocal search for the defect's structures."]}}